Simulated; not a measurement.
{"formula": "Sc2C", "space_group": "P-3m1", "property": "relaxed structure and formation energy", "method": {"name": "r²SCAN", "program": "dft", "known_error": "On alloys and other crystals with few anions or none in our tests, it missed measured formation enthalpies by 0.05 eV per atom and volumes by 1.5% on average. Its competing phases and elements may have used one too. Put on one zero, their energies agreed within 0.13 meV per atom in nine of ten, but about one magnetic run in fifty ended in another state."}, "notes": ["A learned potential took the relaxation's first steps, and DFT finished it. No distortion of lower symmetry was looked for, except any that an order of spins or orbitals brings, so the crystal may be unstable against one.", "The hull is built from a list of measured and predicted phases of these elements, in the same method. Most of those were relaxed by a learned potential and then loosely by DFT, which in a few left the potential's cell as it was.", "In our tests the cohesive energies of 22 transition metals missed by 0.4 eV per atom on average, and a compound carries its elements' errors in proportion.", "The states at the Fermi level are averaged over about 0.1 eV.", "A real form can lie above another if it is made at high pressure or temperature. DFT can also misrank two forms, as r²SCAN puts rutile above anatase, and hcp Co above bcc."], "caution": "Some of these results are doubtful; see the notes after them.", "structure": {"cell": {"a": 3.338, "c": 5.611}, "sites": [["Sc", "2d", "1/3", "2/3", 0.2185], ["C", "1a", 0, 0, 0]], "relaxed_in": "r²SCAN", "before_relaxation": {"source": "a calculated one from the Materials Project", "space_group": "P-3m1", "cell": {"a": 3.333, "c": 5.65}, "sites": [["Sc", "2d", "1/3", "2/3", 0.2176], ["C", "1a", 0, 0, 0]]}}, "values": {"formation_energy_eV_per_atom": -0.553, "energy_above_hull_meV_per_atom": 26, "cohesive_energy_eV_per_atom": 5.78, "band_gap_eV": 0.0, "states_at_fermi_level_per_eV_per_atom": 0.45, "unenhanced_sommerfeld_coefficient_mJ_per_K2_per_mol_of_atoms": 1.05, "density_g_per_cm3": 3.13, "volume_Å3_per_atom": 18.05, "magnetic_order": "antiferromagnetic", "kind_of_order_is_decided_in_this_method": true, "net_moment_μB_per_formula_unit": 0.0, "dimensions_of_bonding": 3, "is_polar": false, "nearest_neighbours_Å": {"Sc–C": 2.28}, "neighbours": {"Sc": "3 C at 2.28 Å and 9 Sc (3 at 3.12 and 6 at 3.34 Å)", "C": "6 Sc at 2.28 Å [CSc₆ octahedron, angles 86 to 94°]"}, "lowest_mixture_of_other_formulas": [{"formula": "Sc4C3", "space_group": "I-43d", "share_of_atoms": 0.778, "formation_energy_eV_per_atom": -0.641, "structure_is_from": "the Materials Project"}, {"formula": "Sc", "share_of_atoms": 0.222}], "energy_above_that_mixture_meV_per_atom": -55}, "notes_on_the_results": {"notes": ["The strongest bonds, judged by their lengths, form a three-dimensional network only if contacts that aren't among the listed neighbours are counted too, of which the shortest is Sc–Sc at 3.70 Å.", "The formation energy is relative to hcp Sc (ferromagnetic in r²SCAN, unlike the real metal; the moments lower it by about 40 meV per atom) and graphite.", "The crystal lies 26 meV per atom above another structure of this formula, one built by analogy with a form of Lu₂C, in space group R-3m. That structure has a formation energy of −0.579 eV per atom and 17.7 Å³ per atom, and is listed with 3 atoms in its primitive cell. On its own mesh of k-points, that structure's gap is zero in r²SCAN.", "The relaxed crystal is itself among the listed phases, one from the Materials Project, and the Materials Project or the COD lists a sample in its space group.", "Only some starts reach its moments, and DFT often gives such a metal moments that the real one lacks, so this one's may not be real."]}, "run_times": {"relaxation_and_ground_state": ["r²SCAN single point, 9 runs: from 4 s (3 atoms, 196 k-points, spin-polarised) to 10 s (6 atoms, 972 k-points, spin-polarised) on 4 vCPUs (AMD EPYC), summing to 58 s.", "r²SCAN single point, 2 runs (6 atoms, 486 k-points, spin-polarised, light settings): 6 to 11 s each on 16 vCPUs (AMD EPYC).", "r²SCAN relaxation, 2 runs (3 atoms, 847 k-points): 6 s (5 steps) and 10 s (spin-polarised, 6 steps) on 4 vCPUs (AMD EPYC).", "r²SCAN relaxation, 3 runs: from 7 s (6 atoms, 450 k-points, spin-polarised, 5 steps) to 14 s (3 atoms, 4,356 k-points, spin-polarised, 5 steps) on 16 vCPUs (AMD EPYC), summing to 29 s.", "r²SCAN single point with band energies (6 atoms, 972 k-points, bands at 230 k-points, spin-polarised): 13 s on 16 vCPUs (AMD EPYC).", "Together these used 21 vCPU-minutes."]}}